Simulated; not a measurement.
{"material": "amorphous MgAl₂O₄", "nominal_atomic_percent": {"Al": 28.57, "Mg": 14.29, "O": 57.14}, "how_its_cells_were_made": "The learned potential PET-MAD-S 1.6 cooled 6 melts of about 98 atoms (starting temperature 3000 to 3400 K) at 66 to 74 K/ps, with its pressure corrected to DFT's, to 45% of their starting temperature, and then to 300 K in a few ps. VASP, in r²SCAN+rVV10 without spin, then relaxed each glass's atoms and volume at 0 K. Springs kept the hot anions from pairing. So fast a quench leaves more disorder than a real glass has, and the composition may really crystallise or unmix.", "cells": 6, "density": {"method": "The volume that VASP's r²SCAN+rVV10 gave after the learned potential's quench.", "known_error": "It was 4% from the measured density (root mean square) in 45 oxide glasses and dense films.", "g_per_cm3": 3.02}, "thermal_conductivity": {"method": "Calculated by the harmonic theory of Allen and Feldman, in r²SCAN+rVV10 without spin, by our plane-wave PAW DFT code. That relaxed each cell's atoms again at its volume, to 0.003 eV/Å, and found its force constants by perturbation theory, at 500 eV and Γ. They were interpolated to 4×4×4 wavevectors, with the long-ranged forces of the Born charges. A mode's diffusivity sums its couplings to the others by the heat flux, and we gave that sum's delta function a Gaussian's standard deviation of 1.4 to 1.5 meV, which is four spacings of the lower half of the modes. The modes have Bose–Einstein statistics, and the structure is frozen at every temperature. Anharmonicity, the long free paths of sound waves, any electrons' heat and a film's interfaces are left out.", "known_error": "It usually reads low, and it failed its check on films. For about 55 bulk oxide glasses at room temperature, it gave a median 0.8 of the measured value, and 0.65 to 1.1 for eight in ten. About a quarter of those were measured as diffusivities, which we multiplied by our own heat capacities. For 19 oxide and nitride films the median was 0.8 too, but that range was 0.5 to 1.6, and it predicted the changes between one laboratory's films no better than assuming none. In–Zn and In–Ga–Zn oxides read 0.45 to 0.75, and no oxide of Hf or Zr could be checked. Other temperatures are nearly unchecked, and the cold values can be much lower still, as Si₃N₄'s was at 100 K.", "numerical_tests": "In tests on three to fourteen oxide cells each, other k-points, a higher cutoff or HSE06 moved the value at 300 K by under 2%. Twice the atoms moved Al₂O₃'s by 2%, and SiO₂'s by −1 ± 8%. VASP's force constants, with our own sum, agreed within 3% in two cells.", "cautions": ["Some of these results are doubtful; see the notes after them."], "at_300_k_w_per_m_k": 1.5, "its_standard_error_over_the_cells": 0.03, "by_cell_at_300_k_w_per_m_k": {"1": 1.42, "2": 1.4, "3": 1.62, "4": 1.52, "5": 1.56, "6": 1.47}, "thermal_diffusivity_at_300_k_mm2_per_s": 0.605, "by_temperature_w_per_m_k": {"100 K": 0.601, "150 K": 0.938, "200 K": 1.19, "250 K": 1.37, "300 K": 1.5, "400 K": 1.66, "500 K": 1.75, "600 K": 1.81}, "notes_on_the_results": {"cautions": ["In cell 3, halving or doubling the Gaussian changes the value at 100 K by 14%."]}}, "minimum_thermal_conductivity": {"method": "Cahill and Pohl's formula, for comparison, with the speeds of sound from Voigt's averages of VASP's r²SCAN+rVV10 elastic constants. For those a learned potential proposed how the ions follow a strain.", "known_error": "For about 75 oxides and nitrides, the value at 300 K was a median 1.0 times the measured one, and 0.7 to 1.6 for eight in ten. Such cells' Young's moduli average about a fifth under the measured ones, so the speeds are probably a tenth low.", "longitudinal_and_transverse_speeds_km_per_s": [7.74, 4.27], "at_300_k_w_per_m_k": 1.4, "at_high_temperature_w_per_m_k": 1.8}, "thermodynamics": {"method": "Our harmonic sums over the same r²SCAN+rVV10 modes of our DFT code, at constant volume.", "known_error": "They weren't checked against measurements. They leave out anharmonicity, expansion, the glass transition and the configurational entropy.", "heat_capacity_j_per_g_k": {"100 K": 0.245, "150 K": 0.429, "200 K": 0.588, "250 K": 0.717, "300 K": 0.818, "400 K": 0.955, "500 K": 1.04, "600 K": 1.09}, "vibrational_entropy_at_300_k_j_per_k_and_mole_of_atoms": 14.1, "zero_point_energy_mev_per_atom": 86.3}, "vibrations": {"method": "Our sums over the same harmonic r²SCAN+rVV10 modes and Allen–Feldman diffusivities of our DFT code, with the cells pooled. A participation ratio is 1 where all atoms share a mode's energy equally.", "known_error": "They weren't checked against measurements. In four cells of various glasses, VASP's wavenumbers agreed within about 5 cm⁻¹ (root mean square). So small a cell describes the lowest band poorly, and overstates a localised mode's participation ratio.", "columns": ["per cent of the modes", "their mean diffusivity in mm²/s", "per cent of the conductivity at 300 K", "their mean participation ratio at Γ", "per cent of the infrared intensity at Γ, by the Born charges of every cell"], "by_wavenumber_per_cm": {"0 to 100": [2.6, 1.373, 8.8, 0.33, 0.5], "100 to 200": [11.8, 0.805, 22.5, 0.47, 2.9], "200 to 300": [15.4, 0.715, 24.3, 0.48, 5.2], "300 to 400": [15.1, 0.633, 18.9, 0.5, 10.1], "400 to 500": [13.1, 0.521, 11.7, 0.48, 11.9], "500 to 600": [11.6, 0.382, 6.4, 0.41, 16.2], "600 to 700": [10.6, 0.288, 3.6, 0.34, 20.3], "700 to 800": [9.0, 0.24, 2.0, 0.25, 17.3], "800 to 900": [7.8, 0.247, 1.4, 0.21, 12.4], "900 to 1000": [2.7, 0.247, 0.4, 0.12, 2.8], "1000 to 1100": [0.2, 0.024, 0.0, 0.02, 0.3]}}, "dielectric_response": {"method": "Perturbation theory in r²SCAN+rVV10 by our DFT code, on a shifted 2×2×2 mesh, with the ions' part from the harmonic modes at Γ. One soft mode can dominate that part in a cell, so these are medians over every cell.", "known_error": "These weren't themselves checked against measurements. In 356 oxide cells both constants were a median 2% above those of a method in VASP, whose static constant erred by about 25% against measured oxides. That one was 1.6 to 1.8 times too high for five of nine films with much La or Zr, and only 0.4 to 0.6 of the four highest measured constants, those of Nb₂O₅, SrTa₂O₆, LaLuO₃ and a bismuth borate.", "electronic_dielectric_constant": 2.76, "static_dielectric_constant": 8.75, "mean_born_charges_e": {"Al": 2.65, "Mg": 1.99, "O": -1.82}}, "run_times": ["r²SCAN+rVV10 relaxation, perturbation theory with a field and Allen–Feldman sums in our DFT code, 6 runs (98 atoms): 354 to 403 s each on 16 vCPUs (AMD EPYC)."]}